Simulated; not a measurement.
{"formula": "Sc4Pt3Cu", "space_group": "R-3m", "property": "Bader charges", "method": {"name": "r²SCAN, with Bader's analysis of the density", "program": "our DFT code", "known_error": "In our tests on over 100 crystals, our DFT code's and VASP's mean charges of an element differed by 0.01 e in the median, and by about 0.3 e at most, in perchlorates, where our DFT code's match a calculation with all the electrons."}, "notes": ["Sites are numbered by element in the order of the structure's list, and are given only where an element's atoms differ by 0.05 e or more.", "A Bader charge is not an oxidation state: in a salt it's usually smaller, and in an alloy it also counts how the atoms share the space.", "Our own script averages the atoms' charges, and gives any maximum of the density on a bond between two like atoms of a non-metal or metalloid to those atoms.", "Electrons between the atoms, as in an electride, count as an atom's unless the density has a maximum there.", "The values leave out spin–orbit coupling."], "structure": {"cell": {"a": 4.622, "c": 22.712}, "sites": [["Sc", "6c", 0, 0, 0.1253], ["Sc", "6c", 0, 0, 0.3752], ["Pt", "3a", 0, 0, 0], ["Pt", "6c", 0, 0, 0.2483], ["Cu", "3b", 0, 0, 0.5]], "relaxed_in": "r²SCAN", "starting_structure": "a calculated one from the Alexandria database"}, "values": {"mean_charges_e": {"Sc": 1.65, "Pt": -1.9, "Cu": -0.88}, "charges_of_unlike_sites_e": {"Pt1": -1.76, "Pt2": -1.97}, "mean_basin_volumes_Å3": {"Sc": 10.3, "Pt": 26.6, "Cu": 18.8}}, "ground_state": {"method": "r²SCAN", "program": "our DFT code", "energy_above_hull_meV_per_atom": 7, "magnetic_order": "none"}, "run_times": {"this_property": ["Our DFT code, r²SCAN single point with Bader charges (8 atoms, 784 k-points): 25 s on 4 vCPUs (AMD EPYC)."]}}